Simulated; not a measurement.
{"formula": "VFeBeAl", "space_group": "F-43m", "property": "Mössbauer parameters", "of": {"nucleus": "57Fe"}, "method": {"name": "r²SCAN", "program": "dft", "known_error": "In our tests its isomer shifts missed 37 measured ones by 0.07 mm/s on average, and its splittings were typically a quarter off, but far more in FeSi, FeP and FeSe and where d orbitals are nearly degenerate."}, "notes": ["The parameters are for atoms at rest. Velocities are for the γ ray of 14.41 keV.", "The isomer shift is against α-iron, at room temperature, from the density at the nucleus by a straight line that is fitted to the measured shifts of 37 sites.", "The remaining notes are on the crystal's structure and ground state.", "r²SCAN puts the magnetic metals Cr, Fe and Co too low in energy beside many of their compounds, so one that has been made can seem unstable, most of all where that element is among its competing phases.", "In an intermetallic compound, boride, carbide or silicide of a transition metal, the gap in r²SCAN can be too wide as well as too narrow."], "structure": {"cell": {"a": 5.618}, "sites": [["V", "4a", 0, 0, 0], ["Fe", "4c", 0.25, 0.25, 0.25], ["Be", "4d", 0.75, 0.75, 0.75], ["Al", "4b", 0.5, 0.5, 0.5]], "relaxed_in": "r²SCAN", "starting_structure": "a calculated one from the Open Quantum Materials Database"}, "values": {"sites": {"Fe": {"isomer_shift_mm_per_s": -0.23, "quadrupole_splitting_mm_per_s": 0}}}, "ground_state": {"method": "r²SCAN", "program": "dft", "energy_above_hull_meV_per_atom": 57, "magnetic_order": "none"}, "notes_on_the_results": {"notes": ["By Löwdin's projections, Fe's d orbitals hold 7.02 electrons. These counts move charge from anions to cations, so they compare only between sites with like neighbours, and to about 0.03 electron."]}, "run_times": {"this_property": ["r²SCAN single point with electric field gradients (4 atoms, 1,024 k-points): 7 s on 4 vCPUs (Intel Xeon).", "r²SCAN single point (4 atoms, 1,024 k-points): 6 s on 4 vCPUs (Intel Xeon).", "Together these used 52 vCPU-seconds."]}}